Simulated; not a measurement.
{"formula": "K4NdDy3Te8", "space_group": "R-3m", "property": "vacancy", "of": {"defect": "Nd vacancy", "charge": 0}, "method": {"name": "r²SCAN+rVV10 supercell, relaxed in a fixed cell", "program": "our DFT code", "known_error": "In 25 pure metals the vacancy's energy was 0.3 eV from the measured one on average and up to 1.1 eV off, and five vacancies other than O's in compounds with a gap were 0.2 to 1.1 eV too low; no alloy or metallic compound was checked, and of magnetic compounds only two oxides, whose O vacancies were 0.3 and 0.9 eV too high."}, "notes": ["It is in a supercell of 64 atoms that repeats every 13.2 Å.", "In the compound the chemical potential of Nd is at most its element's, and wherever it is lower, the vacancy costs less by as much.", "Only the neutral defect was calculated, though in a crystal with a gap a charged one may cost less.", "The values leave out spin–orbit coupling.", "The remaining notes are on the crystal's structure and ground state.", "Nd and Dy are calculated as trivalent, with their 4f electrons held in the core, so those moments and levels are left out. Their PAW files are pslibrary's, regenerated with an added f projector that was set by agreement with VASP.", "The gap in r²SCAN+rVV10 is typically 20 to 30% too narrow, by our tests.", "With spin–orbit coupling a gap in r²SCAN+rVV10 is usually too narrow, so it needn't be nearer the real one than the gap without.", "The ground state's values with spin–orbit coupling are our DFT code's without it, plus the changes that VASP finds in r²SCAN, since our DFT code can't add it with our PAW files that hold 4f electrons in the core."], "caution": "The crystal's structure or ground state is in some doubt; see the notes after the results.", "values": {"formation_energy_with_its_atom_put_in_its_element_eV": 7.47, "the_same_with_no_atom_moved_eV": 7.7, "element_as": "double hcp Nd (space group P6_3/mmc)", "change_of_net_moment_without_4f_moments_muB": null}, "structure": {"cell": {"a": 8.97, "c": 24.311}, "sites": [["K", "3a", 0, 0, 0], ["K", "9e", 0.5, 0, 0], ["Nd", "3b", 0, 0, 0.5], ["Dy", "9d", 0.5, 0, 0.5], ["Te", "6c", 0, 0, 0.2368], ["Te", "18h", 0.1632, 0.8368, 0.0953]], "relaxed_in": "r²SCAN+rVV10", "starting_structure": "a calculated one from the Alexandria database"}, "ground_state": {"method": "r²SCAN+rVV10", "program": "our DFT code", "energy_above_hull_meV_per_atom": 2, "magnetic_order_without_4f_moments": "none"}, "notes_on_the_results": {"notes": ["Relaxing moves the nearest atoms: 6 Te by between 0.69 Å inwards and 0.09 Å outwards. The only distance that shortens by 0.4 Å or more, to under 3.6 Å, is Te–Te, from 4.36 to 2.81 Å.", "It has a moment of 0.75 μB. This cell's electrons don't divide between the spins in whole numbers, as a lone defect's would, so its moment is unsure. The crystal's gap in r²SCAN+rVV10 is 1.52 eV, and the vacancy leaves 2.0 empty states in it, about 0.9 eV above the valence band, and 1.0 empty states about 0.1 eV above the valence band.", "A learned potential (PET-OMat) gave DFT its first guess. It also pushed the atoms around this vacancy to look for other minima, and the lowest that it reached in that way led DFT to the form that counts. Such a search can miss a still lower one. Three further starting structures for DFT had a new bond between two of the vacancy's anions, or one anion moved into the empty site. Those gave no clearly lower form. Also relaxed: the same site from its first guess, 0.13 eV higher (its largest move is Te's 0.10 Å).", "The 4f electrons of Nd and Dy are held in the core, so a vacancy's electrons or holes can't change their number here. If they do in the real crystal, the vacancy takes less energy.", "The remaining notes are on the crystal's structure and ground state.", "The ground state's band edges weren't searched for again with spin–orbit coupling, so its gap with that may be too wide."]}, "run_times": {"this_property": ["The learned potential PET-OMat, relaxations of a supercell with a vacancy (63 atoms, 1 defect position): 37 s on 16 vCPUs (AMD EPYC).", "Our DFT code, r²SCAN+rVV10 relaxation in a fixed cell, 11 runs (4 k-points): from 23 s (63 atoms, 4 steps) to 5.3 min (63 atoms, 18 steps) on 16 vCPUs, summing to 16 min.", "Our DFT code, r²SCAN+rVV10 single point, 17 runs (63 atoms, spin-polarised): from 28 s to 2.9 min (both of those: 4 k-points) on 16 vCPUs, summing to 20 min.", "Our DFT code, r²SCAN+rVV10 single point, 2 runs (16 atoms): 17 s (16 k-points) and 28 s (32 k-points) on 4 vCPUs (Intel Xeon).", "Together these used 9.9 vCPU-hours.", "Its runs, timed or not, include those on the perfect crystal, but not any shared ones behind its element's energy."]}}